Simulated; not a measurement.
{"formula": "Fe3GaGe2", "space_group": "P6/mmm", "property": "altermagnetism and spin splitting", "method": {"name": "r²SCAN", "program": "dft", "known_error": "Its classing of a given order agreed with a second analysis for all 137 antiferromagnets in our tests, so it is as sure as the calculated order and structure."}, "notes": ["The remaining notes are on the crystal's structure and ground state.", "r²SCAN puts the magnetic metals Cr, Fe and Co too low in energy beside many of their compounds, so one that has been made can seem unstable, most of all where that element is among its competing phases.", "r²SCAN can give a metal moments that are too large, or that the real one lacks, and can choose the wrong order."], "values": {"is_altermagnet": false, "largest_spin_moment_within_a_sphere_μB": 2.24}, "structure": {"cell": {"a": 4.986, "c": 4.05}, "sites": [["Fe", "3f", 0.5, 0, 0], ["Ga", "1a", 0, 0, 0], ["Ge", "2d", "1/3", "2/3", 0.5]], "relaxed_in": "r²SCAN", "starting_structure": "a calculated one, made by putting other elements into a structure from the Materials Project or the Crystallography Open Database and relaxing it with the learned potential PET-OMat"}, "ground_state": {"method": "r²SCAN", "program": "dft", "energy_above_hull_meV_per_atom": 1, "magnetic_order": "antiferromagnetic"}, "notes_on_the_results": {"notes": ["In the calculated order, spins are parallel out to 2.49 Å, and opposed in all of the Fe–Fe pairs at 4.05 Å and in none at 4.32 Å. The real crystal's pattern can be another.", "It isn't an altermagnet, since a translation takes one spin's atoms to the other's, which makes the two spins' bands the same at every k-point. None of the orders that were searched is one."]}}